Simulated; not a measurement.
{"formula": "SrV2O6", "space_group": "C2/c", "property": "relaxed structure and formation energy", "method": {"name": "r²SCAN", "program": "dft", "known_error": "On oxides and halides in our tests, it missed measured formation enthalpies by 0.07 eV per atom and volumes by 1% on average. Its competing phases and elements may have used any of our builds. Put on one zero, their energies agreed within 0.13 meV per atom in nine of ten, but about one magnetic run in fifty ended in another state."}, "notes": ["A learned potential took the relaxation's first steps, and DFT finished it. No distortion of lower symmetry was looked for, except any that an order of spins or orbitals brings, so the crystal may be unstable against one.", "The hull is built from a list of measured and predicted phases of these elements, in the same method. Most of those were relaxed by a learned potential and then loosely by DFT, which in a few left the potential's cell as it was.", "In our tests the cohesive energies of 22 transition metals missed by 0.4 eV per atom on average, and a compound carries its elements' errors in proportion.", "A label such as O1 counts that element's sites, in the structure's order.", "The formation energy is relative to fcc Sr (ferromagnetic in r²SCAN, unlike the real metal; the moments lower that metal by about 8 meV per Sr atom), bcc V and O₂ molecules.", "In our tests on thirteen oxides of pentavalent V, the gap in r²SCAN was from 13% narrower than the measured one to 30% wider, and more often wider."], "structure": {"cell": {"a": 10.845, "b": 10.483, "c": 5.916, "beta": 109.01}, "sites": [["Sr", "4e", 0, 0.1231, 0.25], ["V", "8f", 0.2013, 0.4263, 0.2308], ["O", "8f", 0.1366, 0.0597, 0.6651], ["O", "8f", 0.1408, 0.4942, 0.45], ["O", "8f", 0.1598, 0.2757, 0.2019]], "relaxed_in": "r²SCAN", "before_relaxation": {"source": "a calculated one from the Alexandria database", "space_group": "C2/c", "cell": {"a": 11.011, "b": 10.665, "c": 6.049, "beta": 109.16}, "sites": [["Sr", "4e", 0, 0.1206, 0.25], ["V", "8f", 0.2007, 0.4264, 0.2344], ["O", "8f", 0.136, 0.0601, 0.6608], ["O", "8f", 0.1413, 0.4973, 0.4514], ["O", "8f", 0.1569, 0.2757, 0.2091]]}}, "values": {"formation_energy_eV_per_atom": -2.799, "energy_above_hull_meV_per_atom": 22, "cohesive_energy_eV_per_atom": 5.93, "band_gap_eV": 3.62, "gap_is_direct": false, "least_direct_gap_eV": 3.65, "density_g_per_cm3": 2.98, "volume_Å3_per_atom": 17.66, "magnetic_order": "none", "dimensions_of_bonding": 3, "is_polar": false, "nearest_neighbours_Å": {"V–O": 1.64, "Sr–O": 2.44}, "neighbours": {"Sr": "6 O (2 at 2.44, 2 at 2.51 and 2 at 2.57 Å) [SrO₆ octahedron, angles 78 to 106°]", "V": "4 O (1 at 1.64, 1 at 1.67 and 2 at 1.78 Å) [VO₄ tetrahedron]", "O1": "1 V at 1.67 Å and 2 Sr at 2.51 and 2.57 Å", "O2": "2 V at 1.78 Å (139° apart)", "O3": "1 V at 1.64 Å and 1 Sr at 2.44 Å"}, "shortest_distances_of_other_pairs_Å": {"V–V": 3.34, "Sr–V": 3.7, "Sr–Sr": 3.93}, "lowest_mixture_of_other_formulas": [{"formula": "Sr2V2O7", "space_group": "P4_1", "share_of_atoms": 0.611, "formation_energy_eV_per_atom": -3.033}, {"formula": "V2O5", "space_group": "P4/n", "share_of_atoms": 0.389, "formation_energy_eV_per_atom": -2.478, "structure_is_from": "our own calculations"}], "energy_above_that_mixture_meV_per_atom": 18}, "measured": ["Measured on SrV2O6 (Pnma): volume 12.49 Å³/atom (diffraction)."], "notes_on_the_results": {"notes": ["Through its 6 O, Sr shares edges with 2 Sr, and corners with 6 V. Through its 4 O, V shares corners with 3 Sr and 2 V (V–O–V 139°).", "The crystal lies 22 meV per atom above another structure of this formula, a measured one (COD 1540209) in space group Pnma. That structure has a formation energy of −2.821 eV per atom and 12.5 Å³ per atom, and is listed with 36 atoms in its primitive cell. On its own mesh of k-points, that structure's gap is 3.1 eV in r²SCAN.", "The V₂O₅ in the mixture lies 12 meV per atom below a measured form, which is in space group Pmmn (COD 2020756).", "No moments survive from a start with parallel spins.", "The band gap is indirect, from a point near k = (0.02, 0, 0.24) to a point near k = (0.21, 0, −0.52). The least direct gap lies at a point near k = (0.14, 0, 0.43). Here k is in the reciprocal axes of the conventional cell."]}, "run_times": {"relaxation_and_ground_state": ["r²SCAN single point (18 atoms, 36 k-points, spin-polarised): 16 s on 4 vCPUs (AMD EPYC).", "r²SCAN single point (18 atoms, 120 k-points): 6 s on 16 vCPUs (AMD EPYC).", "r²SCAN relaxation (18 atoms, 36 k-points, 7 steps): 9 s on 16 vCPUs (Intel Xeon).", "r²SCAN single point with band energies, 2 runs (18 atoms, 36 k-points): 6 s (bands at 27 k-points) and 11 s (bands at 81 k-points) on 16 vCPUs (AMD EPYC).", "Together these used 9.6 vCPU-minutes."]}}